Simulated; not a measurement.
{"formula": "MnSbO", "space_group": "P4/nmm", "property": "band gap", "method": {"name": "HSE06, without phonons or spin–orbit coupling", "program": "dft", "known_error": "In our tests HSE06 left no gap in two magnets that are measured to have one of about 1 eV or more."}, "notes": ["The calculation keeps the crystal's symmetry, so it could miss a gap that needs orbitals or charges to order, or atoms to pair.", "The remaining notes are on the crystal's structure and ground state.", "Without a U, r²SCAN+rVV10 can turn an insulating oxide or halide with moments into a metal.", "r²SCAN+rVV10 can give a metal moments that are too large, or that the real one lacks, and can choose the wrong order.", "r²SCAN's large moments on Mn made several metals' volumes over 5% too large in our tests."], "caution": "The crystal's structure or ground state is in some doubt; see the notes after the results.", "values": {"band_gap_eV": 0.0}, "structure": {"origin_choice": 2, "cell": {"a": 3.969, "c": 7.384}, "sites": [["Mn", "2c", 0.25, 0.25, 0.0497], ["Sb", "2c", 0.25, 0.25, 0.4343], ["O", "2a", 0.75, 0.25, 0]], "relaxed_in": "r²SCAN+rVV10", "starting_structure": "a calculated one, made by putting other elements into a structure from the Materials Project or the Crystallography Open Database and relaxing it with the learned potential PET-OMat"}, "ground_state": {"method": "r²SCAN+rVV10", "program": "dft", "energy_above_hull_meV_per_atom": 142, "band_gap_eV": 0.0, "band_gap_with_spin_orbit_eV": 0.0, "magnetic_order": "antiferromagnetic"}, "notes_on_the_results": {"notes": ["The remaining notes are on the crystal's structure and ground state.", "The crystal's relaxation moved far from the starting structure.", "The crystal's relaxation began in space group Pmn2_1 with 6 atoms in the primitive cell, and ended within 0.03 Å of the higher symmetry of space group P4/nmm.", "The crystal's strongest bonds, judged by their lengths, formed layers before its relaxation, and now form a three-dimensional network."]}, "run_times": {"this_property": ["HSE06 single point with band energies (12 atoms, 96 k-points, bands at 5 k-points, spin-polarised): 9.7 min on 16 vCPUs (AMD EPYC).", "HSE06 single point with band energies (12 atoms, 96 k-points, bands at 5 k-points, spin-polarised): 4.4 min on 32 vCPUs (AMD EPYC).", "PBEsol+U single point, 2 runs (12 atoms, 12 k-points, spin-polarised): 5 to 9 s each on 4 vCPUs (AMD EPYC).", "PBEsol+U search for the lowest filling of the orbitals (12 atoms, 12 k-points, spin-polarised, light settings): 6 s on 4 vCPUs (AMD EPYC).", "Together these used 5.0 vCPU-hours."]}}